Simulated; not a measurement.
{"formula": "NaCaAlF6", "space_group": "P321", "property": "Seebeck coefficient against doping and temperature", "of": {"carriers": "holes"}, "method": {"name": "Boltzmann equation at a constant relaxation time, on HSE06's bands with spin–orbit coupling, as our own script fitted them to its levels and r²SCAN's", "program": "The DFT code and BoltzTraP2 26.3.1", "known_error": "In our only tests with gaps over 1 eV in r²SCAN, on three oxides and TiCoSb, whose gaps reach 2.2 eV, it fell short of all 14 measured coefficients, typically by a third."}, "notes": ["BoltzTraP2 interpolated the bands from 36 k-points that symmetry leaves distinct, and misses further points near the edges by about 1 meV.", "Each mass is that of one parabolic band with as many holes and the same conductivity or Seebeck coefficient.", "The values without an axis are for grains of all orientations side by side.", "While one sign of carrier conducts, the coefficient depends on how the relaxation time changes with energy, and not on its length. The second set of values has scattering in proportion to the density of states, which in doped crystals missed measurements by more, nearly always falling short, and sometimes had the wrong sign.", "Doping only moves the Fermi level in the static crystal's bands, which is crude at 10²¹ per cm³. Phonon drag and polarons are left out, and whether the crystal can be so doped or so heated isn't calculated.", "The remaining notes are on the crystal's structure and ground state.", "The gap of a halide in r²SCAN is typically 25 to 35% too narrow, by our tests."], "caution": "Some of these results are doubtful; see the notes after them.", "values": {"net_doping_per_cm3": [1e+18, 1e+19, 1e+20, 1e+21], "seebeck_coefficient_microvolt_per_K": {"300 K": [828, 630, 431, 231], "600 K": [896, 698, 500, 302], "900 K": [946, 747, 549, 352]}, "seebeck_coefficient_with_scattering_by_density_of_states_microvolt_per_K": {"300 K": [828, 630, 432, 231], "600 K": [902, 704, 506, 309], "900 K": [975, 776, 578, 382]}, "seebeck_coefficient_by_axis_microvolt_per_K": {"a": {"300 K": [839, 641, 443, 247], "600 K": [922, 724, 526, 329], "900 K": [964, 766, 568, 370]}, "c": {"300 K": [825, 627, 428, 226], "600 K": [886, 688, 489, 291], "900 K": [937, 739, 540, 343]}}, "conductivity_over_relaxation_time_1e18_per_ohm_m_s": {"300 K": [0.00047, 0.0047, 0.047, 0.44], "600 K": [0.00028, 0.0028, 0.028, 0.27], "900 K": [0.00022, 0.0022, 0.022, 0.22]}, "conductivity_over_relaxation_time_by_axis_1e18_per_ohm_m_s": {"a": {"300 K": [0.00017, 0.0017, 0.016, 0.15], "600 K": [0.00012, 0.0012, 0.012, 0.12], "900 K": [0.0001, 0.001, 0.01, 0.1]}, "c": {"300 K": [0.0011, 0.011, 0.11, 1.0], "600 K": [0.00061, 0.0061, 0.06, 0.58], "900 K": [0.00045, 0.0045, 0.045, 0.44]}}, "fermi_level_below_the_valence_band_top_eV": {"300 K": [-0.21, -0.15, -0.09, -0.03], "600 K": [-0.47, -0.35, -0.23, -0.11], "900 K": [-0.73, -0.55, -0.38, -0.19]}, "conductivity_mass_in_electron_masses": {"300 K": [60, 60, 60, 64], "600 K": [100, 100, 100, 100], "900 K": [130, 130, 130, 130]}, "seebeck_mass_in_electron_masses": {"300 K": [13, 13, 13, 12], "600 K": [11, 11, 11, 11], "900 K": [11, 11, 11, 11]}, "highest_power_factor_over_relaxation_time_1e10_W_per_m_K2_s": {"300 K": 2.3, "600 K": 2.5, "900 K": 2.7}, "doping_at_that_power_factor_per_cm3": {"300 K": 1e+21, "600 K": 1e+21, "900 K": 1e+21}, "seebeck_coefficient_at_that_power_factor_microvolt_per_K": {"300 K": 231, "600 K": 302, "900 K": 352}, "gap_of_these_bands_eV": 9.57}, "structure": {"cell": {"a": 8.913, "c": 5.055}, "sites": [["Na", "3e", 0.2877, 0, 0], ["Ca", "3f", 0.6284, 0, 0.5], ["Al", "1b", 0, 0, 0.5], ["Al", "2d", "1/3", "2/3", -0.0004], ["F", "6g", 0.0852, 0.8913, 0.2992], ["F", "6g", 0.1428, 0.5542, 0.2076], ["F", "6g", 0.2248, 0.7492, 0.7919]], "relaxed_in": "r²SCAN", "starting_structure": "a measured one from the Crystallography Open Database"}, "ground_state": {"method": "r²SCAN", "program": "dft", "energy_above_hull_meV_per_atom": 0, "magnetic_order": "none"}, "notes_on_the_results": {"notes": ["The holes are so heavy that they may hop rather than move in bands, which the calculation assumes.", "The bands are r²SCAN's, corrected by a fit to HSE06's own levels at 36 k-points. Near the edges the fit misses a point that is left out of it by about 1 meV, on average.", "The bands have a gap of 9.57 eV, against a gap of 8.17 eV in r²SCAN with spin–orbit coupling.", "Within 0.3 eV of their top, the valence bands have maxima at M (one valley), at K (one valley, 0.02 eV lower), at a point near k = (0.33, 0.33, 0.22) (4 valleys, in one spin–orbit branch, 0.07 eV lower), at a point near k = (0, 0, 0.25) (2 valleys, in one spin–orbit branch, 0.07 eV lower) and further off at other points. Here k is in the reciprocal axes of the conventional cell. Valleys with a barrier of under 15 meV between them count as one. Where the coupling parts the spins, a valley that is named for a point may lie beside it.", "The highest power factor is sought among the dopings of 10¹⁷ to 10²¹ per cm³ that give the coefficient the carriers' own sign, and leave the Fermi level within 0.5 eV of the gap. At 300, 600 and 900 K it is still rising at one of those limits."]}, "run_times": {"this_property": ["r²SCAN+SOC single point with band energies, 3 runs (27 atoms, 36 k-points): from 45 s (bands at 6 k-points) to 85 s (bands at 52 k-points) on 16 vCPUs (Intel Xeon), summing to 3.2 min.", "Gaussian-process model of a hybrid's correction to the bands, 3 runs: 1 to 2 s each on 4 vCPUs (AMD EPYC), summing to 5 s.", "HSE06+SOC single point with band energies, 4 runs (27 atoms, 16 k-points, light settings): from 4.1 min (bands at 6 k-points) to 10 min (bands at 9 k-points) on 32 vCPUs (Intel Xeon), summing to 28 min.", "BoltzTraP2, band interpolation and Boltzmann transport (27 atoms, 60 bands, 36 irreducible k-points): 11 s on 4 vCPUs (AMD EPYC).", "BoltzTraP2, band interpolation and search for valleys (27 atoms, 60 bands, 36 irreducible k-points): 4 s on 4 vCPUs (AMD EPYC).", "Together these used 16 vCPU-hours."]}}